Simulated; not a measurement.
{"formula": "HgZn2S3", "space_group": "Fdd2", "property": "surface energy and band edges", "of": {"face": "(1 3 2)", "terminations": ["HgZn2S3, with HgZn2S3 at 1.96 Å beneath it as cut", "HgZn2S3, with HgZn2S3 at 1.96 Å beneath it as cut"]}, "method": {"name": "r²SCAN on a slab, with HSE06 for the band edges that are marked so", "program": "dft", "known_error": "In our tests on ten faces, ionisation energies were on average 0.4 eV off in HSE06 and 0.8 in r²SCAN, and up to 1.1 and 1.7 too low (MgO), and seven faces' affinities 0.3 and 0.4 eV off on average, and up to 0.9 and 1.2; the surface energy is untested."}, "notes": ["The cut breaks 6.1 Zn–S (2.32 to 2.36 Å) and 3.0 Hg–S (2.55 to 2.56 Å) bonds per nm², for the two new faces together.", "The slab's two sides end in the same planes, but their atoms may lie differently, so its energy and stress are their means, and any pair of numbers has one for each.", "The slab is bare and stoichiometric. A learned potential (PET-OMat) chose its cut and starting positions, from which r²SCAN relaxed it, with its middle held. A reconstruction may have been missed.", "The values leave out spin–orbit coupling.", "The remaining notes are on the crystal's structure and ground state.", "The gap in r²SCAN is typically 20 to 30% too narrow, by our tests."], "structure": {"cell": {"a": 7.88, "b": 23.652, "c": 11.056}, "sites": [["Hg", "16b", 0.0033, 0.1707, 0], ["Zn", "8a", 0, 0, 0.4993], ["Zn", "8a", 0, 0, 0.9994], ["Zn", "16b", 0.0003, 0.165, 0.4996], ["S", "16b", 0.0012, 0.2584, 0.1338], ["S", "16b", 0.0161, 0.4207, 0.6224], ["S", "16b", 0.0174, 0.0824, 0.617]], "relaxed_in": "r²SCAN", "starting_structure": "a calculated one from the Alexandria database", "slab": {"atoms": 216, "thickness_A": 17.7, "surface_cell": {"a": 16.66, "b": 16.72, "gamma": 70.4}}}, "values": {"mean_surface_energy_J_per_m2": 0.42, "ionisation_energy_eV": [6.14, 6.1], "electron_affinity_eV": [4.68, 4.64], "ionisation_energy_hse06_eV": [6.53, 6.5], "electron_affinity_hse06_eV": [4.43, 4.39], "mean_tensile_surface_stress_averaged_over_directions_N_per_m": 0.2, "outer_atoms_move_out_from_slab_middle_A": [{"S": {"least": 0.06, "greatest": 0.26}, "Hg": {"least": -0.42, "greatest": -0.31}, "Zn": {"least": -0.54, "greatest": -0.44}}, {"S": {"least": 0.05, "greatest": 0.28}, "Hg": {"least": -0.43, "greatest": -0.31}, "Zn": {"least": -0.56, "greatest": -0.42}}]}, "ground_state": {"method": "r²SCAN", "program": "dft", "energy_above_hull_meV_per_atom": 21, "magnetic_order": "none"}, "run_times": {"this_property": ["The learned potential PET-OMat, first guess at the structure, which DFT may not use (24 atoms): 9 s on 4 vCPUs (Intel Xeon).", "The learned potential PET-OMat, screening and relaxations of candidate slabs, 4 runs: from 13 s (at most 128 atoms) to 7.3 min (at most 128 atoms, 14 faces) on 16 vCPUs (AMD EPYC), summing to 11 min.", "r²SCAN relaxation in a fixed cell (24 atoms, 9 k-points, cell with vacuum, 4 steps): 68 s on 4 vCPUs (Intel Xeon 6975P-C).", "r²SCAN single point, 4 runs (24 atoms): from 19 s (4 k-points, cell with vacuum) to 32 s (9 k-points, cell with vacuum) on 4 vCPUs (AMD EPYC), summing to 1.7 min.", "r²SCAN single point, 9 runs: from 20 s (72 atoms, 2 k-points, cell with vacuum) to 4.2 min (216 atoms, 4 k-points, cell with vacuum) on 16 vCPUs (AMD EPYC), summing to 14 min.", "r²SCAN relaxation in a fixed cell, 5 runs (cell with vacuum): from 42 s (48 atoms, 9 k-points, 5 steps) to 2.1 min (120 atoms, 4 k-points, 6 steps) on 16 vCPUs (AMD EPYC), summing to 7.3 min.", "r²SCAN single point with band energies, 3 runs (cell with vacuum): from 54 s (48 atoms, 9 k-points, bands at 20 k-points) to 17 min (216 atoms, 4 k-points, bands at 14 k-points) on 16 vCPUs (AMD EPYC), summing to 22 min.", "r²SCAN single point with band energies, 2 runs (24 atoms, bands at 1 k-point): 19 s (15 k-points) and 22 s (32 k-points) on 4 vCPUs (AMD EPYC).", "HSE06 single point (24 atoms, 32 k-points): 36 s on 32 vCPUs (AMD EPYC).", "HSE06 single point, 3 runs (cell with vacuum): from 20 s (24 atoms, 4 k-points) to 3.8 min (144 atoms, 1 k-point) on 16 vCPUs (AMD EPYC), summing to 6.0 min.", "Together these used 17 vCPU-hours.", "These runs were for 3 cuts of its faces together."]}}